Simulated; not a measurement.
{"formula": "C11H12O6", "space_group": "P-1", "property": "orbital make-up of the electronic states", "method": {"name": "r²SCAN+rVV10, with Löwdin's projections of the states", "program": "our DFT code", "known_error": "In our tests on 61 crystals, our DFT code and VASP agreed within 0.05 eV on a centre and 1 point on a share nine times in ten, but another choice of orbitals often changes a share by 10 to 60% of itself, and typically moves a centre by 0.1 eV, or by 0.3 for an early metal's d and 0.7 for a metal's p."}, "notes": ["Our DFT code projects the states on free atoms' orbitals, made orthogonal by Löwdin's method, and our own script averages over energy, so counts and shares are approximate.", "A shell's centre is the mean energy of the middle 80% of its filled states, over all its element's atoms, and its marks are the means around their 10% and 90% points. Its count includes its share of the bonds, so a formally empty shell has one too.", "What a shell has below the lowest energy that is counted, as in the 2s bands of N, O and F, is left out, so its count can be short.", "Energies are from the valence-band top, and states are counted down to −12 eV. A shell may have gaps between its marks, so its centre is a mean and needn't be a level. Weight in a distant band can pull a mark far out, and the centre too.", "The shares of the highest filled and the lowest empty state are means over any states that are degenerate with them. Those within 0.3 eV can differ, since a flatter band nearby can outweigh that state.", "The rest of the states lies in shells that aren't named, such as most elements' outer s, or in no orbital, as between the atoms.", "The remaining notes are on the crystal's structure and ground state.", "In a crystal of molecules, the gap in r²SCAN+rVV10 was typically 35 to 45% narrower than by G₀W₀ in our tests."], "caution": "The crystal's structure or ground state is in some doubt; see the notes after the results.", "values": {"filled_shells": {"C 2p": {"electrons_per_atom": 2.6, "centre_eV": -5.4, "lower_mark_eV": -9.1, "upper_mark_eV": -1.4}, "H 1s": {"electrons_per_atom": 0.6, "centre_eV": -5.76, "lower_mark_eV": -9.9, "upper_mark_eV": -2.9}, "O 2p": {"electrons_per_atom": 4.5, "centre_eV": -4.62, "lower_mark_eV": -8.7, "upper_mark_eV": -1.6}}, "shares_within_0.3_eV_of_the_valence_band_top_percent": {"C 2p": 66, "O 2p": 30, "H 1s": 3, "the rest": 1}, "shares_within_0.3_eV_of_the_conduction_band_bottom_percent": {"C 2p": 70, "O 2p": 24, "H 1s": 2, "the rest": 5}, "shares_of_the_highest_filled_state_percent": {"C 2p": 68, "O 2p": 29, "H 1s": 2, "the rest": 1}, "shares_of_the_lowest_empty_state_percent": {"C 2p": 70, "O 2p": 22, "H 1s": 2, "the rest": 6}}, "structure": {"cell": {"a": 7.054, "b": 7.66, "c": 10.147, "alpha": 104.91, "beta": 107.08, "gamma": 87.29}, "sites": [["C", "2i", -0.0127, 0.2025, 0.4212], ["C", "2i", 0.0568, 0.7022, 0.4547], ["C", "2i", 0.0494, 0.4101, 0.8162], ["C", "2i", 0.0909, 0.3307, 0.68], ["C", "2i", 0.0913, 0.028, 0.1763], ["C", "2i", 0.1778, 0.1431, 0.4279], ["C", "2i", 0.2855, 0.273, 0.6813], ["C", "2i", 0.3848, 0.6776, 0.5975], ["C", "2i", 0.3273, 0.1815, 0.5578], ["C", "2i", 0.4588, 0.3136, 0.8141], ["C", "2i", 0.4715, 0.1811, 0.9015], ["H", "2i", -0.0394, 0.9492, 0.1662], ["H", "2i", 0.1216, 0.4526, 0.0867], ["H", "2i", 0.1283, 0.83, 0.6787], ["H", "2i", 0.0484, 0.1604, 0.1574], ["H", "2i", 0.167, -0.0442, 0.1001], ["H", "2i", 0.3348, 0.6156, 0.6676], ["H", "2i", 0.412, 0.8223, 0.6445], ["H", "2i", 0.4033, 0.8728, 0.9223], ["H", "2i", 0.4041, 0.6977, 0.2172], ["H", "2i", 0.5202, 0.6155, 0.5807], ["H", "2i", 0.4599, 0.45, 0.881], ["H", "2i", 0.4773, 0.1415, 0.5609], ["O", "2i", 0.1092, 0.4905, 0.1863], ["O", "2i", 0.157, 0.3835, 0.93], ["O", "2i", 0.2409, 0.6437, 0.4597], ["O", "2i", 0.2324, 0.0489, 0.3136], ["O", "2i", 0.3853, 0.0322, 0.8518], ["O", "2i", 0.4089, 0.7686, 0.968]], "relaxed_in": "r²SCAN+rVV10", "starting_structure": "a measured one from the Crystallography Open Database"}, "ground_state": {"method": "r²SCAN+rVV10", "program": "our DFT code", "energy_above_hull_meV_per_atom": 210, "magnetic_order": "none"}, "notes_on_the_results": {"notes": ["The remaining notes are on the crystal's structure and ground state.", "The crystal's relaxation moved far from the starting structure.", "Its volume ends 8% smaller than in the measured structure from which it began. The calculation leaves out thermal and zero-point expansion."]}, "run_times": {"this_property": ["Our DFT code, r²SCAN+rVV10 single point with density of states (58 atoms, 48 k-points, 432-point k-mesh for the density of states): 99 s on 16 vCPUs (AMD EPYC)."]}}